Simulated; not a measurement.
{"formula": "YVOSe2", "space_group": "C2/m", "property": "band gap", "method": {"name": "HSE06, without phonons or spin–orbit coupling", "program": "dft", "known_error": "In our tests on seven magnetic oxides of Ti or V, HSE06's gap was 0.9 to 2.2 eV wider than the measured one."}, "notes": ["HSE06 can hold up moments and open a false gap in a compound that is really a metal, as many with one d electron or a mixed valence are.", "The remaining notes are on the crystal's structure and ground state.", "r²SCAN can give a metal moments that are too large, or that the real one lacks, and can choose the wrong order."], "caution": "The crystal's structure or ground state is in some doubt; see the notes after the results.", "values": {"band_gap_eV": 0.53, "gap_type": "direct", "valence_top_at": "Γ", "conduction_bottom_at": "Γ", "least_direct_gap_eV": 0.53}, "structure": {"cell": {"a": 11.596, "b": 3.681, "c": 8.471, "beta": 93.58}, "sites": [["Y", "4i", 0.2261, 0, 0.3177], ["V", "2a", 0, 0, 0], ["V", "2d", 0, 0.5, 0.5], ["O", "4i", 0.3347, 0, 0.5562], ["Se", "4i", 0.058, 0, 0.7059], ["Se", "4i", 0.3535, 0, 0.9452]], "relaxed_in": "r²SCAN", "starting_structure": "a guess, made by putting other elements into another crystal's structure, and relaxing or resizing it with learned potentials"}, "ground_state": {"method": "r²SCAN", "program": "dft", "energy_above_hull_meV_per_atom": 62, "band_gap_eV": 0.0, "magnetic_order": "ferromagnetic", "kind_of_order_is_decided_in_this_method": false}, "notes_on_the_results": {"notes": ["Both edges belong to the majority spin.", "The structure was relaxed as a metal's, since r²SCAN leaves it no gap.", "The remaining notes are on the crystal's structure and ground state.", "The magnetic order is undecided, since the lowest states are too close to rank with confidence.", "The ground state's bands, in r²SCAN, touch or overlap only slightly, and that functional can close a real gap."]}, "run_times": {"this_property": ["HSE06 single point with band energies, 2 runs (10 atoms, 96 k-points, spin-polarised): 91 s (bands at 5 k-points) and 1.8 min (bands at 9 k-points) on 16 vCPUs (AMD EPYC).", "PBEsol+U single point, 4 runs (10 atoms, 16 k-points, spin-polarised): 8 to 10 s each on 4 vCPUs (AMD EPYC), summing to 36 s.", "PBEsol+U search for the lowest filling of the orbitals (10 atoms, 16 k-points, spin-polarised, light settings): 75 s on 4 vCPUs (AMD EPYC).", "HSE06 single point with band energies (10 atoms, 96 k-points, bands at 9 k-points, spin-polarised): 3.8 h on 16 vCPUs (AMD EPYC).", "Together these used 61 vCPU-hours."]}}